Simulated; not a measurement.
{"film": "amorphous InGaZnO₄ of low density (5.24 g/cm³)", "defect": "one H in an oxygen vacancy", "method": "Plane-wave PAW DFT in VASP 6.6.1, with the potentials In_d, Ga_d_GW, Zn, O and H, at 450 eV, in a periodic amorphous cell of about 72 metal atoms, made self-consistent at the one k-point (¼, ¼, ¼). Each run begins with a rough one in PBEsol, which in a charged cell gives a BRMIX warning, as it starts from neutral atoms. Every run is a single point at a structure that r²SCAN relaxed in our DFT code, in a cell that a learned potential had quenched. A defect's structure is a minimum from a search about one site. It needn't be the lowest there, nor its charge the stable one. The cell has one defect for about 100 O, and a uniform background cancels any charge. Its O are matched to the perfect film's by the least movement, which also names any vacant site, and a distance from the defect is from the nearest of that site and its H. r²SCAN and LAK are meta-GGAs, and HSE06 is a screened hybrid. A quadrupole coupling, as NMR sees it, is C_Q = eQV_zz/h, where V_zz is the largest principal value in size of the electric field gradient at the nucleus, with the atoms at rest and no spin. η is that tensor's asymmetry, from 0 to 1, and near 1 the sign of C_Q means little. Q is 2.85783 for ²H, −25.58 for ¹⁷O, 772 for ¹¹⁵In, 107 for ⁷¹Ga and 122 for ⁶⁷Zn, in mb (Pyykkö, Mol. Phys. 116, 1328, 2018), the last good to 8%. The cores are frozen, so their polarisation is left out. The atoms described are any H, any hydroxyl's O, the nearest metal to any H on metal and, where electrons are trapped, the nearby metal or pair of metals whose spheres gain most s electrons in r²SCAN. Beside an H, those must also match the metals that hold the electrons in our DFT code. If that leaves no O or no metal, the most changed one is added, which is that within 4 Å whose 1s level the defect moves most, up or down. In, Ga and Zn count as bonded to O within 2.65, 2.35 and 2.5 Å, and to H within 2.45, 2.2 and 2.25, and H to O within 1.3.", "film's_making": "The film is modelled by 8 cubic, periodic and stoichiometric cells of 168 atoms, with no surface and no hydrogen of their own. A learned potential cooled each from a melt, at 10 K/ps from 1,900 to 700 K, in a swollen box that it then released, which left it less dense, with wider voids. r²SCAN relaxed the cells to zero pressure, though a cube keeps a shear stress of about 1 GPa, and aged them: it put a vacancy (neutral, and +2) or a proton at each O, or a hydride beside each metal atom, relaxed, undid that and relaxed again, and kept any form that was over 0.04 eV lower with no O–O or metal–metal bond. A wider search can still find lower ones. A sputtered or ALD film isn't made so, and its structure may differ.", "known_errors": "Against PySCF's r²SCAN with all electrons in 11 small molecules, the gradients at In, Ga and Zn were on average 10 to 12% too small with the usual potentials, and 2 to 4% with semicore ones, which free the next s and p shells. With either they were about 4% too small at O, and 3% too large at H. In four cells of amorphous InGaZnO₄, semicore potentials raised In's by 10%, Ga's by 9% and Zn's by 4%. No value here is corrected for that. In five defects' cells with the usual potentials, a cutoff of 600 eV or four k-points moved an element's in r²SCAN by under 1% on average. No larger cell was tried, and no second code has repeated a film.", "lab_check": "Against seven measured couplings of Zn, Ga and O in crystalline oxides and hydroxides, r²SCAN's median miss was 20%, which misses our bar of 15%, LAK's 20% and HSE06's 18%. r²SCAN's were 20 to 26% too small at three Ga, 43% at the one Zn, and up to 17% too large at three O. With semicore potentials, which we tried afterwards, its median miss was 18%. We found none at In or H, or in a film.", "series": "Quadrupole couplings: single H atoms in oxygen vacancies in amorphous InGaZnO₄ of low density (5.24 g/cm³)", "cell": {"name": "cell 2, site 117", "atoms_with_no_defect": "In24 Ga24 Zn24 O96", "side_Å": 13.11, "film's_density_g/cm³": 5.24}, "charge": "−1", "hydrogen_is": "H on metal", "metals_about_the_vacant_site_in_the_perfect_film": "In2Zn2", "atoms_within_4_Å_of_the_defect_or_described_below,_by_their_numbers_in_this_cell,_xyz_in_Å": "the vacant site: 2.52 -0.29 0.10; H 167: 0.00 0.00 0.00; Zn 54: 0.64 -0.76 -1.17; In 7: 2.72 1.10 1.04; Zn 65: 4.21 -0.56 -0.45; In 4: 2.22 -1.90 1.36; O 131: -1.63 1.72 0.57; O 72: 0.59 0.97 2.36; O 156: 4.39 -2.04 0.80; O 104: 1.03 -2.56 -0.26; Ga 28: -1.60 1.88 -1.29; Ga 40: -0.11 2.40 1.42; O 74: 4.01 -0.09 -2.34; O 162: -2.12 -1.59 1.19; O 128: 1.25 0.71 -2.53; O 106: 1.43 2.66 0.39; Zn 66: -2.67 0.31 1.47; O 105: -1.65 0.58 -2.53; Zn 62: -0.54 -0.54 3.05; O 116: 4.49 2.28 0.67; O 123: 0.28 -1.67 -2.85; O 147: 3.02 -1.41 3.22; O 85: 0.42 -2.14 2.56; Ga 27: 2.93 1.34 -2.86; In 5: -0.63 -3.21 1.09; O 143: 3.34 1.70 2.98; Ga 39: -0.12 -0.01 -3.65; O 102: -0.51 3.31 -1.57; O 134: 6.23 -0.17 -0.58; Ga 47: 4.82 -1.55 2.94; Ga 34: 1.26 3.59 -1.18; O 135: 2.55 -4.06 1.37", "about_this_form": ["A wider search in r²SCAN has since found a lower form at this site and charge.", "In r²SCAN this form's highest filled level lies over the conduction edge or within 0.3 eV of it, so in a larger cell the band may take its electrons.", "Its H is bonded as at charge +1, and metals nearby trap the two further electrons. Except in Ga-rich films with no In, such forms nearly always lie over their site's form at +1 in HSE06, even with the Fermi level at the conduction edge."], "nuclei": [{"nucleus": "²H of atom 167", "is": "an H on metal", "neighbours_(and_how_many_O_each_metal_has)": "Zn at 1.54 Å (3 O); nearest O at 2.44 and 2.61 Å", "C_Q_MHz": {"r²SCAN": 0.072, "LAK": 0.075, "HSE06": 0.073}, "η": {"r²SCAN": 0.04, "LAK": 0.04, "HSE06": 0.04}}, {"nucleus": "¹⁷O of atom 116", "is": "the most changed O within 4 Å", "neighbours_(and_how_many_O_each_metal_has)": "Ga at 1.75 Å (4 O), Zn at 1.90 Å (4 O), In at 2.16 Å (4 O)", "from_the_defect_Å": 3.3, "in_the_perfect_film": "Ga at 1.77 Å (4 O), Zn at 1.93 Å (5 O), In at 2.09 Å (5 O)", "moved_from_there_Å": 0.15, "in_the_perfect_film_in_r²SCAN": {"C_Q_MHz": 4.4, "η": 0.68}, "C_Q_MHz": {"r²SCAN": 4.68, "LAK": 4.29, "HSE06": 4.84}, "η": {"r²SCAN": 0.59, "LAK": 0.6, "HSE06": 0.62}}, {"nucleus": "⁶⁷Zn of atom 54", "is": "the nearest metal to an H on metal", "neighbours": "O at 1.94, 2.05 and 2.09 Å; H at 1.54 Å; nearest metal Ga at 2.70 Å", "from_the_defect_Å": 1.54, "in_the_perfect_film": "O at 1.94, 1.99, 1.99 and 2.02 Å; nearest metal Ga at 2.80 Å", "moved_from_there_Å": 0.73, "in_the_perfect_film_in_r²SCAN": {"C_Q_MHz": 53.7, "η": 0.12}, "C_Q_MHz": {"r²SCAN": 41.2, "LAK": 41.8, "HSE06": -42.2}, "η": {"r²SCAN": 0.98, "LAK": 0.96, "HSE06": 0.98}}, {"nucleus": "¹¹⁵In of atom 7", "is": "a metal with a share of the trapped electrons", "neighbours": "O at 2.12, 2.12, 2.16 and 2.50 Å; nearest metal Zn at 2.69 Å", "from_the_defect_Å": 1.7, "in_the_perfect_film": "O at 2.05, 2.06, 2.06, 2.09 and 2.29 Å; nearest metal Zn at 2.96 Å", "moved_from_there_Å": 0.38, "s_electrons_gained_in_r²SCAN": 0.13, "in_the_perfect_film_in_r²SCAN": {"C_Q_MHz": -189, "η": 0.38}, "C_Q_MHz": {"r²SCAN": -312, "LAK": -326, "HSE06": -334}, "η": {"r²SCAN": 0.54, "LAK": 0.51, "HSE06": 0.53}}], "other_atoms_within_4_Å": {"columns": "the atom (and its neighbours), its distance from the defect in Å, C_Q in MHz in the perfect film in r²SCAN, the same here in r²SCAN, LAK and HSE06, and η here in r²SCAN", "rows": ["Zn 65 (3 O, was 4 O) 1.80 38.3 26.4 27.1 27.0 0.90", "In 4 (5 O, was 6 O) 2.06 -158 -221 -216 -233 0.72", "O 131 (Ga2Zn) 2.44 5.71 6.01 5.73 6.19 0.39", "O 72 (In2GaZn) 2.61 -2.80 -3.17 -3.07 -3.29 0.41", "O 156 (In2GaZn) 2.65 2.53 -2.03 1.88 -2.14 0.92", "O 104 (In3Zn) 2.74 1.80 1.87 1.87 1.92 0.83", "Ga 28 (4 O) 2.78 20.5 25.5 25.7 26.5 0.86", "Ga 40 (4 O) 2.79 18.2 15.2 15.3 15.8 0.43", "O 74 (Ga2Zn) 2.87 4.56 4.98 4.67 5.10 0.40", "O 162 (In2Zn) 2.90 5.67 5.84 5.32 6.15 0.04", "O 128 (Ga2Zn) 2.91 4.02 4.79 4.45 4.95 0.91", "O 106 (InGa2) 3.05 4.87 4.96 4.56 5.22 0.37", "Zn 66 (4 O) 3.06 -8.8 -10.8 -10.9 -11.2 0.65", "O 105 (Ga2Zn) 3.08 5.00 5.23 4.91 5.40 0.83", "Zn 62 (4 O) 3.14 -25.9 -23.8 -24.0 -24.9 0.26", "O 123 (InGaZn) 3.32 -4.50 -4.86 -4.46 -5.11 0.53", "O 147 (InGaZn) 3.35 -2.91 -3.19 -3.04 3.34 0.96", "O 85 (In2Zn2) 3.36 2.16 2.01 1.84 2.17 0.73", "Ga 27 (4 O) 3.40 25.4 24.1 24.2 24.8 0.19", "In 5 (6 O) 3.45 99 100 99 106 0.95", "O 143 (In2Zn) 3.59 4.99 4.80 4.30 5.08 0.49", "Ga 39 (5 O) 3.65 13.7 20.3 20.5 21.0 0.40", "O 102 (Ga2Zn) 3.70 4.34 4.37 4.09 4.50 0.68", "O 134 (Ga2Zn2) 3.78 -3.02 -2.99 -2.84 -3.15 0.48", "Ga 47 (5 O) 3.87 -17.3 -17.8 -18.0 -18.6 0.83", "Ga 34 (4 O) 3.98 -6.2 5.5 5.4 5.8 0.78", "O 135 (In4) 3.98 -2.27 -2.33 -2.17 -2.46 0.73"]}, "run_times": ["r²SCAN ground state, with core levels and field gradients, in VASP, 2 runs (168 atoms): 640 to 1,088 s each on 16 vCPUs (AMD EPYC).", "LAK ground state, with core levels and field gradients, in VASP (168 atoms): 833 s on 16 vCPUs (AMD EPYC).", "HSE06 ground state, with core levels and field gradients, in VASP (168 atoms): 3,571 s on 16 vCPUs (AMD EPYC)."]}